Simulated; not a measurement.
{"material": "amorphous Dy₂Mg₂O₅ on GaN", "family": "amorphous insulators on GaN and silicon carbide", "design": {"channel": "GaN", "host": "Dy", "guest": "Mg", "share": 0.5, "nitrogen": 0}, "what": "one periodic stack of amorphous Dy₂Mg₂O₅ and GaN(0001), with two interfaces", "formula": "Dy26Ga120Mg26H18N120O74", "method": "Quenched from the melt with the learned potential PET-MAD, and partly relaxed in r²SCAN (our DFT code) with the channel's inner planes held. The barriers use this stack's line-up, HSE06 edges for the channel, and dielectric-dependent PBE0 edges for the vibrating glass. The channel is two mirrored halves, whose backs are capped with hydrogen and face each other across a gap.", "check_against_measurements": {"summary": "Barriers for holes were compared with 18 photoemission values from three groups, mostly of simple oxides on GaN. A change of insulator within one group's values was 0.63 eV off, against 1.03 eV for predicting no change, but among the metal oxides alone it was hardly better than predicting no change. Barriers for electrons failed the same check (1.6 eV off, no better than no change), and oxynitrides, the interface's own dipole and the other properties are unchecked.", "properties": {"barrier for holes": {"bar": "missed, with an error in a change of 0.63 eV, where 0.5 was allowed and predicting no change gives 1.03", "least_change_taken_as_resolved": "0.65 eV"}}, "failed": {"barrier for electrons": "an error in a change of 1.63 eV, against a bar of 0.50 and 1.60 for predicting no change"}}, "known_limit": "Against 12 measured cases on GaN and SiC, ten of this method's conduction edges were within about 0.8 eV, as often high as low. MgO's was about 3 eV too low, and that of an oxide of Al and Ti 1.5 eV too high. So a change in the barrier for electrons between insulators was no better than predicting none. Where our DFT code holds a lanthanide's 4f shell in the core, it uses pslibrary's PAW files with an added f projector. That projector was set by agreement with VASP, so a repeat in VASP isn't wholly independent.", "caveats": ["The learned potential treated Dy as Y. DFT has Dy with its 4f shell in the core, so the edges leave out any 4f levels.", "By our own rule, a cell is partly crystallised if its cations' strongest Bragg peak is over half a perfect crystal's. Glassy ones have 0.15 to 0.4 of it, and some lie between.", "The hybrid's gaps of these glasses can miss those of real films by about 2 eV either way. Silica's is 9.9 eV against a measured 8.9 (Afanas'ev and Stesmans, 2000), and MgO's barriers on GaN are 2.3 eV for holes and 0.1 for electrons, against a measured 1.2 and 2.8 (Supardan and colleagues, 2019)."], "against_photoemission": "This very pair wasn't compared. In the check's MgO on GaN, the insulator's conduction edge over the channel's valence edge is 2.91 eV below one group's measured value, and the barrier for holes is 1.12 eV above one group's measured value. This design may miss by another amount.", "quench_ps": 13.8, "partly_crystallised": false, "strongest_bragg_peak_of_the_cations": 0.383, "barriers_ev": {"electrons": 1.307, "holes": 1.125}, "r2scan_gap_at_one_k_point_ev": 2.15, "largest_force_left_ev_angstrom": 0.07, "structure_from_learned_potential": {"lattice_angstrom": [[9.567, 5.524, 0.0], [-9.567, 5.524, 0.0], [0.0, 0.0, 47.084]], "sites_fractional": [["Ga", 0.0001, 0.5006, 0.5873], ["Ga", 0.1695, 0.8337, 0.5951], ["Ga", 0.0038, 0.0029, 0.5953], ["Ga", 0.17, 0.3345, 0.5978], ["Ga", 0.3372, 0.6683, 0.598], ["Ga", 0.3354, 0.1704, 0.5954], ["Ga", 0.5013, 0.5039, 0.5968], ["Ga", 0.6647, 0.8307, 0.596], ["Ga", 0.5067, 0.0013, 0.5968], ["Ga", 0.667, 0.3299, 0.5958], ["Ga", 0.829, 0.6668, 0.5954], ["Ga", 0.8344, 0.1697, 0.5959], ["N", 0.1698, 0.6669, 0.5821], ["N", 0.3375, 0.0016, 0.583], ["N", 0.1685, 0.1697, 0.582], ["N", 0.3332, 0.5012, 0.5831], ["N", 0.4995, 0.8331, 0.5824], ["N", 0.5027, 0.3369, 0.5825], ["N", 0.6649, 0.667, 0.5813], ["N", 0.8341, 0.0008, 0.583], ["N", 0.6687, 0.166, 0.5815], ["N", 0.8325, 0.5003, 0.5819], ["N", 0.0016, 0.8332, 0.5824], ["N", 0.0032, 0.3343, 0.5822], ["Ga", 0.1698, 0.6688, 0.5399], ["Ga", 0.3348, 0.0009, 0.5411], ["Ga", 0.1671, 0.1672, 0.5408], ["Ga", 0.3335, 0.5002, 0.5415], ["Ga", 0.5001, 0.8335, 0.5411], ["Ga", 0.5002, 0.3343, 0.541], ["Ga", 0.6656, 0.6666, 0.5405], ["Ga", 0.833, 0.9995, 0.5412], ["Ga", 0.6665, 0.1661, 0.5406], ["Ga", 0.8309, 0.4999, 0.5398], ["Ga", 0.0001, 0.8335, 0.5408], ["Ga", 0.0007, 0.3309, 0.54], ["N", 0.0, 0.5, 0.5272], ["N", 0.1667, 0.8333, 0.5272], ["N", 0.0, 0.0, 0.5272], ["N", 0.1667, 0.3333, 0.5272], ["N", 0.3333, 0.6667, 0.5272], ["N", 0.3333, 0.1667, 0.5272], ["N", 0.5, 0.5, 0.5272], ["N", 0.6667, 0.8333, 0.5272], ["N", 0.5, 0.0, 0.5272], ["N", 0.6667, 0.3333, 0.5272], ["N", 0.8333, 0.6667, 0.5272], ["N", 0.8333, 0.1667, 0.5272], ["Ga", 0.0, 0.5, 0.4856], ["Ga", 0.1667, 0.8333, 0.4856], ["Ga", 0.0, 0.0, 0.4856], ["Ga", 0.1667, 0.3333, 0.4856], ["Ga", 0.3333, 0.6667, 0.4856], ["Ga", 0.3333, 0.1667, 0.4856], ["Ga", 0.5, 0.5, 0.4856], ["Ga", 0.6667, 0.8333, 0.4856], ["Ga", 0.5, 0.0, 0.4856], ["Ga", 0.6667, 0.3333, 0.4856], ["Ga", 0.8333, 0.6667, 0.4856], ["Ga", 0.8333, 0.1667, 0.4856], ["N", 0.1667, 0.6667, 0.472], ["N", 0.3333, 1.0, 0.472], ["N", 0.1667, 0.1667, 0.472], ["N", 0.3333, 0.5, 0.472], ["N", 0.5, 0.8333, 0.472], ["N", 0.5, 0.3333, 0.472], ["N", 0.6667, 0.6667, 0.472], ["N", 0.8333, 1.0, 0.472], ["N", 0.6667, 0.1667, 0.472], ["N", 0.8333, 0.5, 0.472], ["N", 0.0, 0.8333, 0.472], ["N", 1.0, 0.3333, 0.472], ["Ga", 0.1667, 0.6667, 0.4304], ["Ga", 0.3333, 1.0, 0.4304], ["Ga", 0.1667, 0.1667, 0.4304], ["Ga", 0.3333, 0.5, 0.4304], ["Ga", 0.5, 0.8333, 0.4304], ["Ga", 0.5, 0.3333, 0.4304], ["Ga", 0.6667, 0.6667, 0.4304], ["Ga", 0.8333, 1.0, 0.4304], ["Ga", 0.6667, 0.1667, 0.4304], ["Ga", 0.8333, 0.5, 0.4304], ["Ga", 0.0, 0.8333, 0.4304], ["Ga", 1.0, 0.3333, 0.4304], ["N", 0.0, 0.5, 0.4168], ["N", 0.1667, 0.8333, 0.4168], ["N", 0.0, 0.0, 0.4168], ["N", 0.1667, 0.3333, 0.4168], ["N", 0.3333, 0.6667, 0.4168], ["N", 0.3333, 0.1667, 0.4168], ["N", 0.5, 0.5, 0.4168], ["N", 0.6667, 0.8333, 0.4168], ["N", 0.5, 0.0, 0.4168], ["N", 0.6667, 0.3333, 0.4168], ["N", 0.8333, 0.6667, 0.4168], ["N", 0.8333, 0.1667, 0.4168], ["Ga", 0.0, 0.5, 0.3753], ["Ga", 0.1667, 0.8333, 0.3753], ["Ga", 0.0, 0.0, 0.3753], ["Ga", 0.1667, 0.3333, 0.3753], ["Ga", 0.3333, 0.6667, 0.3753], ["Ga", 0.3333, 0.1667, 0.3753], ["Ga", 0.5, 0.5, 0.3753], ["Ga", 0.6667, 0.8333, 0.3753], ["Ga", 0.5, 0.0, 0.3753], ["Ga", 0.6667, 0.3333, 0.3753], ["Ga", 0.8333, 0.6667, 0.3753], ["Ga", 0.8333, 0.1667, 0.3753], ["N", 0.1667, 0.6667, 0.3617], ["N", 0.3333, 1.0, 0.3617], ["N", 0.1667, 0.1667, 0.3617], ["N", 0.3333, 0.5, 0.3617], ["N", 0.5, 0.8333, 0.3617], ["N", 0.5, 0.3333, 0.3617], ["N", 0.6667, 0.6667, 0.3617], ["N", 0.8333, 1.0, 0.3617], ["N", 0.6667, 0.1667, 0.3617], ["N", 0.8333, 0.5, 0.3617], ["N", 0.0, 0.8333, 0.3617], ["N", 1.0, 0.3333, 0.3617], ["H", 0.3333, 1.0, 0.34], ["H", 0.1667, 0.1667, 0.34], ["H", 0.3333, 0.5, 0.34], ["H", 0.5, 0.8333, 0.34], ["H", 0.6667, 0.6667, 0.34], ["H", 0.6667, 0.1667, 0.34], ["H", 0.8333, 0.5, 0.34], ["H", 0.0, 0.8333, 0.34], ["H", 1.0, 0.3333, 0.34], ["Ga", 0.0002, 0.4996, 0.9998], ["Ga", 0.1667, 0.8359, 0.001], ["Ga", 0.9966, 0.9941, 0.0026], ["Ga", 0.1668, 0.3322, 0.0004], ["Ga", 0.3305, 0.6631, 0.9987], ["Ga", 0.3384, 0.166, 0.0017], ["Ga", 0.5014, 0.4998, 0.9994], ["Ga", 0.6635, 0.8288, 0.9995], ["Ga", 0.4992, 0.9986, 0.9982], ["Ga", 0.6706, 0.3335, 0.9989], ["Ga", 0.8321, 0.6636, 0.9996], ["Ga", 0.834, 0.1613, 0.9986], ["N", 0.1672, 0.6668, 0.0133], ["N", 0.3362, 0.9991, 0.0141], ["N", 0.1676, 0.1649, 0.0137], ["N", 0.3336, 0.4991, 0.0131], ["N", 0.497, 0.8309, 0.0124], ["N", 0.5042, 0.3347, 0.0135], ["N", 0.6658, 0.6652, 0.0136], ["N", 0.8294, 0.9961, 0.0139], ["N", 0.6677, 0.1641, 0.0121], ["N", 0.8339, 0.4982, 0.0137], ["N", 0.998, 0.829, 0.0148], ["N", 0.9982, 0.33, 0.013], ["Ga", 0.167, 0.6665, 0.0549], ["Ga", 0.3342, 0.9998, 0.0554], ["Ga", 0.1671, 0.1668, 0.0553], ["Ga", 0.3338, 0.5004, 0.0548], ["Ga", 0.4995, 0.8331, 0.0544], ["Ga", 0.5013, 0.3342, 0.055], ["Ga", 0.6668, 0.6666, 0.055], ["Ga", 0.8322, 0.9996, 0.0553], ["Ga", 0.6668, 0.1663, 0.0543], ["Ga", 0.8334, 0.4998, 0.055], ["Ga", 0.9996, 0.8321, 0.0557], ["Ga", 0.9994, 0.3328, 0.0548], ["N", 0.0, 0.5, 0.0688], ["N", 0.1667, 0.8333, 0.0688], ["N", 0.0, 0.0, 0.0688], ["N", 0.1667, 0.3333, 0.0688], ["N", 0.3333, 0.6667, 0.0688], ["N", 0.3333, 0.1667, 0.0688], ["N", 0.5, 0.5, 0.0688], ["N", 0.6667, 0.8333, 0.0688], ["N", 0.5, 0.0, 0.0688], ["N", 0.6667, 0.3333, 0.0688], ["N", 0.8333, 0.6667, 0.0688], ["N", 0.8333, 0.1667, 0.0688], ["Ga", 0.0, 0.5, 0.1103], ["Ga", 0.1667, 0.8333, 0.1103], ["Ga", 0.0, 0.0, 0.1103], ["Ga", 0.1667, 0.3333, 0.1103], ["Ga", 0.3333, 0.6667, 0.1103], ["Ga", 0.3333, 0.1667, 0.1103], ["Ga", 0.5, 0.5, 0.1103], ["Ga", 0.6667, 0.8333, 0.1103], ["Ga", 0.5, 0.0, 0.1103], ["Ga", 0.6667, 0.3333, 0.1103], ["Ga", 0.8333, 0.6667, 0.1103], ["Ga", 0.8333, 0.1667, 0.1103], ["N", 0.1667, 0.6667, 0.1239], ["N", 0.3333, 1.0, 0.1239], ["N", 0.1667, 0.1667, 0.1239], ["N", 0.3333, 0.5, 0.1239], ["N", 0.5, 0.8333, 0.1239], ["N", 0.5, 0.3333, 0.1239], ["N", 0.6667, 0.6667, 0.1239], ["N", 0.8333, 1.0, 0.1239], ["N", 0.6667, 0.1667, 0.1239], ["N", 0.8333, 0.5, 0.1239], ["N", 0.0, 0.8333, 0.1239], ["N", 1.0, 0.3333, 0.1239], ["Ga", 0.1667, 0.6667, 0.1655], ["Ga", 0.3333, 1.0, 0.1655], ["Ga", 0.1667, 0.1667, 0.1655], ["Ga", 0.3333, 0.5, 0.1655], ["Ga", 0.5, 0.8333, 0.1655], ["Ga", 0.5, 0.3333, 0.1655], ["Ga", 0.6667, 0.6667, 0.1655], ["Ga", 0.8333, 1.0, 0.1655], ["Ga", 0.6667, 0.1667, 0.1655], ["Ga", 0.8333, 0.5, 0.1655], ["Ga", 0.0, 0.8333, 0.1655], ["Ga", 1.0, 0.3333, 0.1655], ["N", 0.0, 0.5, 0.1791], ["N", 0.1667, 0.8333, 0.1791], ["N", 0.0, 0.0, 0.1791], ["N", 0.1667, 0.3333, 0.1791], ["N", 0.3333, 0.6667, 0.1791], ["N", 0.3333, 0.1667, 0.1791], ["N", 0.5, 0.5, 0.1791], ["N", 0.6667, 0.8333, 0.1791], ["N", 0.5, 0.0, 0.1791], ["N", 0.6667, 0.3333, 0.1791], ["N", 0.8333, 0.6667, 0.1791], ["N", 0.8333, 0.1667, 0.1791], ["Ga", 0.0, 0.5, 0.2206], ["Ga", 0.1667, 0.8333, 0.2206], ["Ga", 0.0, 0.0, 0.2206], ["Ga", 0.1667, 0.3333, 0.2206], ["Ga", 0.3333, 0.6667, 0.2206], ["Ga", 0.3333, 0.1667, 0.2206], ["Ga", 0.5, 0.5, 0.2206], ["Ga", 0.6667, 0.8333, 0.2206], ["Ga", 0.5, 0.0, 0.2206], ["Ga", 0.6667, 0.3333, 0.2206], ["Ga", 0.8333, 0.6667, 0.2206], ["Ga", 0.8333, 0.1667, 0.2206], ["N", 0.1667, 0.6667, 0.2342], ["N", 0.3333, 1.0, 0.2342], ["N", 0.1667, 0.1667, 0.2342], ["N", 0.3333, 0.5, 0.2342], ["N", 0.5, 0.8333, 0.2342], ["N", 0.5, 0.3333, 0.2342], ["N", 0.6667, 0.6667, 0.2342], ["N", 0.8333, 1.0, 0.2342], ["N", 0.6667, 0.1667, 0.2342], ["N", 0.8333, 0.5, 0.2342], ["N", 0.0, 0.8333, 0.2342], ["N", 1.0, 0.3333, 0.2342], ["H", 0.3333, 1.0, 0.2559], ["H", 0.1667, 0.1667, 0.2559], ["H", 0.3333, 0.5, 0.2559], ["H", 0.5, 0.8333, 0.2559], ["H", 0.6667, 0.6667, 0.2559], ["H", 0.6667, 0.1667, 0.2559], ["H", 0.8333, 0.5, 0.2559], ["H", 0.0, 0.8333, 0.2559], ["H", 1.0, 0.3333, 0.2559], ["O", 0.0943, 0.1033, 0.8437], ["Mg", 0.0046, 0.3255, 0.6618], ["O", 0.1424, 0.5029, 0.6779], ["O", 0.3491, 0.0119, 0.7415], ["O", 0.8664, 0.3467, 0.9159], ["Dy", 0.3342, 0.4835, 0.9305], ["O", 0.3797, 0.3345, 0.9109], ["Dy", 0.6839, 0.1727, 0.9313], ["O", 0.1728, 0.8199, 0.6344], ["O", 0.1026, 0.8371, 0.8625], ["Dy", 0.8271, 0.0019, 0.6567], ["O", 0.483, 0.4615, 0.8095], ["O", 0.009, 0.5018, 0.9607], ["O", 0.7333, 0.9918, 0.8165], ["Dy", 0.3301, 0.5035, 0.6673], ["Dy", 0.3957, 0.2279, 0.7227], ["Dy", 0.6873, 0.6652, 0.8134], ["O", 0.9955, 0.9896, 0.9636], ["O", 0.5735, 0.9595, 0.7482], ["Dy", 0.5283, 0.2714, 0.8085], ["O", 0.2645, 0.4309, 0.7709], ["O", 0.9937, 0.5432, 0.8652], ["Mg", 0.5072, 0.0131, 0.713], ["Mg", 0.8478, 0.5071, 0.9369], ["Mg", 0.8457, 0.8334, 0.7618], ["O", 0.1641, 0.3291, 0.6368], ["Dy", 0.4898, 0.8237, 0.932], ["Mg", 0.8674, 0.1872, 0.7113], ["Dy", 0.3192, 0.0031, 0.9298], ["O", 0.0122, 0.6869, 0.9171], ["Mg", 0.1913, 0.6821, 0.662], ["O", 0.1638, 0.3223, 0.9606], ["Mg", 0.1558, 0.6815, 0.9442], ["O", 0.5417, 0.3636, 0.7555], ["Dy", 0.3447, 0.0075, 0.6579], ["O", 0.188, 0.155, 0.7397], ["O", 0.8981, 0.8361, 0.8003], ["O", 0.6651, 0.3119, 0.6339], ["Mg", 0.8348, 0.9704, 0.9436], ["O", 0.5011, 0.5126, 0.6361], ["O", 0.8996, 0.5585, 0.7443], ["O", 0.0171, 0.1676, 0.7922], ["O", 0.8409, 0.9865, 0.7404], ["O", 0.5082, 0.1666, 0.6885], ["Mg", 0.1765, 0.1746, 0.658], ["O", 0.8332, 0.8317, 0.914], ["Mg", 0.9772, 0.3722, 0.883], ["Mg", 0.0035, 0.3349, 0.9425], ["Dy", 0.6328, 0.8238, 0.7226], ["O", 0.167, 0.9963, 0.6838], ["Mg", 0.6835, 0.1792, 0.6591], ["O", 0.7266, 0.7253, 0.8568], ["Mg", 0.6675, 0.6705, 0.6614], ["O", 0.3614, 0.2424, 0.8526], ["Dy", 0.2392, 0.2963, 0.8143], ["O", 0.1957, 0.8851, 0.7952], ["O", 0.6496, 0.9774, 0.8964], ["O", 0.5186, 0.6919, 0.6857], ["O", 0.0385, 0.6868, 0.6851], ["O", 0.3185, 0.6537, 0.9586], ["O", 0.3494, 0.8504, 0.6878], ["O", 0.3005, 0.1637, 0.796], ["Dy", 0.1858, 0.1995, 0.8853], ["Dy", 0.0045, 0.6924, 0.7841], ["O", 0.8799, 0.2446, 0.8511], ["O", 0.0123, 0.0082, 0.6347], ["Mg", 0.6784, 0.8102, 0.8879], ["O", 0.1283, 0.3565, 0.9033], ["O", 0.5051, 0.4976, 0.9599], ["O", 0.6754, 0.3361, 0.9594], ["O", 0.7061, 0.5206, 0.9081], ["Dy", 0.5322, 0.3574, 0.6591], ["Mg", 0.7404, 0.4253, 0.766], ["Mg", 0.1665, 0.1506, 0.9512], ["O", 0.9608, 0.2922, 0.7455], ["Mg", 0.1426, 0.7126, 0.884], ["O", 0.8458, 0.1872, 0.6349], ["O", 0.8446, 0.1491, 0.9582], ["O", 0.0401, 0.5259, 0.7976], ["Mg", 0.9264, 0.0135, 0.8203], ["O", 0.3336, 0.1741, 0.6346], ["O", 0.6382, 0.6947, 0.7612], ["Dy", 0.0161, 0.0061, 0.7131], ["O", 0.152, 0.0433, 0.9161], ["O", 0.8369, 0.3062, 0.6854], ["O", 0.8132, 0.6667, 0.6335], ["Mg", 0.5052, 0.3312, 0.9439], ["O", 0.5185, 0.6663, 0.9106], ["O", 0.8322, 0.6617, 0.9609], ["Dy", 0.5486, 0.3482, 0.8814], ["O", 0.7167, 0.2618, 0.7882], ["Dy", 0.3933, 0.9056, 0.7787], ["Mg", 0.1313, 0.5063, 0.7649], ["Mg", 0.1084, 0.2558, 0.7568], ["O", 0.4601, 0.0344, 0.8206], ["O", 0.7821, 0.5372, 0.8031], ["O", 0.3441, 0.1691, 0.9623], ["Mg", 0.9918, 0.8301, 0.9419], ["O", 0.6608, 0.825, 0.96], ["O", 0.4997, 0.0007, 0.9581], ["O", 0.5218, 0.0027, 0.6364], ["Dy", 0.7994, 0.1229, 0.7766], ["O", 0.6534, 0.2965, 0.8474], ["O", 0.6835, 0.5202, 0.6854], ["Mg", 0.4719, 0.4958, 0.7681], ["O", 0.657, 0.8251, 0.6352], ["O", 0.2272, 0.7112, 0.7555], ["O", 0.9994, 0.1611, 0.685], ["Dy", 0.8553, 0.4999, 0.7002], ["O", 0.6696, 0.0071, 0.6891], ["O", 0.0291, 0.8588, 0.7454], ["O", 0.8369, 0.8431, 0.6851], ["O", 0.3382, 0.6782, 0.637], ["O", 0.511, 0.1769, 0.9093], ["O", 0.3407, 0.3183, 0.6853], ["Dy", 0.6644, 0.086, 0.8498], ["Mg", 0.1891, 0.0207, 0.7679], ["Dy", 0.9893, 0.8132, 0.6568], ["O", 0.1677, 0.8482, 0.9619], ["Dy", 0.2371, 0.0032, 0.8351], ["O", 0.2983, 0.8018, 0.9113], ["Mg", 0.5034, 0.8325, 0.6591], ["Dy", 0.8776, 0.4187, 0.8284], ["Mg", 0.6731, 0.655, 0.9378], ["Dy", 0.8855, 0.7039, 0.8825], ["Dy", 0.1767, 0.8044, 0.7208]]}, "structure_after_r2scan": {"lattice_angstrom": [[9.567, 5.524, 0.0], [-9.567, 5.524, 0.0], [0.0, 0.0, 47.084]], "sites_fractional": [["Ga", 0.9995, 0.5012, 0.588], ["Ga", 0.1678, 0.834, 0.5956], ["Ga", 0.003, 0.0035, 0.5958], ["Ga", 0.1688, 0.3354, 0.5979], ["Ga", 0.3361, 0.6693, 0.5983], ["Ga", 0.3342, 0.1716, 0.5957], ["Ga", 0.5003, 0.5048, 0.5972], ["Ga", 0.663, 0.8309, 0.5963], ["Ga", 0.5052, 0.002, 0.597], ["Ga", 0.6657, 0.3306, 0.596], ["Ga", 0.8273, 0.6667, 0.5959], ["Ga", 0.8333, 0.1708, 0.5959], ["N", 0.169, 0.6679, 0.5823], ["N", 0.336, 0.0024, 0.5833], ["N", 0.1673, 0.1702, 0.5821], ["N", 0.3325, 0.5023, 0.5833], ["N", 0.4985, 0.834, 0.5825], ["N", 0.5017, 0.338, 0.5826], ["N", 0.6639, 0.6675, 0.5815], ["N", 0.8331, 0.0013, 0.5832], ["N", 0.6674, 0.1666, 0.5815], ["N", 0.8318, 0.5008, 0.5821], ["N", 0.0002, 0.8336, 0.5827], ["N", 0.0024, 0.3349, 0.5821], ["Ga", 0.1697, 0.6689, 0.5402], ["Ga", 0.3347, 0.0011, 0.5414], ["Ga", 0.1669, 0.1673, 0.541], ["Ga", 0.3335, 0.5004, 0.5418], ["Ga", 0.5, 0.8336, 0.5413], ["Ga", 0.5, 0.3345, 0.5413], ["Ga", 0.6654, 0.6666, 0.5407], ["Ga", 0.8328, 0.9995, 0.5414], ["Ga", 0.6663, 0.1661, 0.5407], ["Ga", 0.8308, 0.5, 0.5401], ["Ga", 0.9999, 0.8336, 0.5411], ["Ga", 0.0007, 0.3313, 0.5402], ["N", 0.0, 0.5, 0.5272], ["N", 0.1667, 0.8333, 0.5272], ["N", 0.0, 0.0, 0.5272], ["N", 0.1667, 0.3333, 0.5272], ["N", 0.3333, 0.6667, 0.5272], ["N", 0.3333, 0.1667, 0.5272], ["N", 0.5, 0.5, 0.5272], ["N", 0.6667, 0.8333, 0.5272], ["N", 0.5, 0.0, 0.5272], ["N", 0.6667, 0.3333, 0.5272], ["N", 0.8333, 0.6667, 0.5272], ["N", 0.8333, 0.1667, 0.5272], ["Ga", 0.0, 0.5, 0.4856], ["Ga", 0.1667, 0.8333, 0.4856], ["Ga", 0.0, 0.0, 0.4856], ["Ga", 0.1667, 0.3333, 0.4856], ["Ga", 0.3333, 0.6667, 0.4856], ["Ga", 0.3333, 0.1667, 0.4856], ["Ga", 0.5, 0.5, 0.4856], ["Ga", 0.6667, 0.8333, 0.4856], ["Ga", 0.5, 0.0, 0.4856], ["Ga", 0.6667, 0.3333, 0.4856], ["Ga", 0.8333, 0.6667, 0.4856], ["Ga", 0.8333, 0.1667, 0.4856], ["N", 0.1667, 0.6667, 0.472], ["N", 0.3333, 1.0, 0.472], ["N", 0.1667, 0.1667, 0.472], ["N", 0.3333, 0.5, 0.472], ["N", 0.5, 0.8333, 0.472], ["N", 0.5, 0.3333, 0.472], ["N", 0.6667, 0.6667, 0.472], ["N", 0.8333, 1.0, 0.472], ["N", 0.6667, 0.1667, 0.472], ["N", 0.8333, 0.5, 0.472], ["N", 0.0, 0.8333, 0.472], ["N", 1.0, 0.3333, 0.472], ["Ga", 0.1667, 0.6667, 0.4304], ["Ga", 0.3333, 1.0, 0.4304], ["Ga", 0.1667, 0.1667, 0.4304], ["Ga", 0.3333, 0.5, 0.4304], ["Ga", 0.5, 0.8333, 0.4304], ["Ga", 0.5, 0.3333, 0.4304], ["Ga", 0.6667, 0.6667, 0.4304], ["Ga", 0.8333, 1.0, 0.4304], ["Ga", 0.6667, 0.1667, 0.4304], ["Ga", 0.8333, 0.5, 0.4304], ["Ga", 0.0, 0.8333, 0.4304], ["Ga", 1.0, 0.3333, 0.4304], ["N", 0.0, 0.5, 0.4168], ["N", 0.1667, 0.8333, 0.4168], ["N", 0.0, 0.0, 0.4168], ["N", 0.1667, 0.3333, 0.4168], ["N", 0.3333, 0.6667, 0.4168], ["N", 0.3333, 0.1667, 0.4168], ["N", 0.5, 0.5, 0.4168], ["N", 0.6667, 0.8333, 0.4168], ["N", 0.5, 0.0, 0.4168], ["N", 0.6667, 0.3333, 0.4168], ["N", 0.8333, 0.6667, 0.4168], ["N", 0.8333, 0.1667, 0.4168], ["Ga", 0.0, 0.5, 0.3753], ["Ga", 0.1667, 0.8333, 0.3753], ["Ga", 0.0, 0.0, 0.3753], ["Ga", 0.1667, 0.3333, 0.3753], ["Ga", 0.3333, 0.6667, 0.3753], ["Ga", 0.3333, 0.1667, 0.3753], ["Ga", 0.5, 0.5, 0.3753], ["Ga", 0.6667, 0.8333, 0.3753], ["Ga", 0.5, 0.0, 0.3753], ["Ga", 0.6667, 0.3333, 0.3753], ["Ga", 0.8333, 0.6667, 0.3753], ["Ga", 0.8333, 0.1667, 0.3753], ["N", 0.1667, 0.6667, 0.3617], ["N", 0.3333, 1.0, 0.3617], ["N", 0.1667, 0.1667, 0.3617], ["N", 0.3333, 0.5, 0.3617], ["N", 0.5, 0.8333, 0.3617], ["N", 0.5, 0.3333, 0.3617], ["N", 0.6667, 0.6667, 0.3617], ["N", 0.8333, 1.0, 0.3617], ["N", 0.6667, 0.1667, 0.3617], ["N", 0.8333, 0.5, 0.3617], ["N", 0.0, 0.8333, 0.3617], ["N", 1.0, 0.3333, 0.3617], ["H", 0.3333, 1.0, 0.34], ["H", 0.1667, 0.1667, 0.34], ["H", 0.3333, 0.5, 0.34], ["H", 0.5, 0.8333, 0.34], ["H", 0.6667, 0.6667, 0.34], ["H", 0.6667, 0.1667, 0.34], ["H", 0.8333, 0.5, 0.34], ["H", 0.0, 0.8333, 0.34], ["H", 1.0, 0.3333, 0.34], ["Ga", 0.9998, 0.5006, 0.0], ["Ga", 0.1663, 0.8369, 0.001], ["Ga", 0.9955, 0.9947, 0.0026], ["Ga", 0.166, 0.3332, 0.0005], ["Ga", 0.3299, 0.6642, 0.9988], ["Ga", 0.3375, 0.1667, 0.0016], ["Ga", 0.5004, 0.5001, 0.9994], ["Ga", 0.6625, 0.8294, 0.9997], ["Ga", 0.4985, 0.9996, 0.9983], ["Ga", 0.6696, 0.3341, 0.9991], ["Ga", 0.8312, 0.6643, 0.9999], ["Ga", 0.8333, 0.1621, 0.9987], ["N", 0.1668, 0.668, 0.0134], ["N", 0.3358, 0.0001, 0.0142], ["N", 0.1669, 0.1655, 0.0137], ["N", 0.3331, 0.4999, 0.0132], ["N", 0.4965, 0.832, 0.0126], ["N", 0.5034, 0.3351, 0.0136], ["N", 0.6649, 0.6655, 0.0137], ["N", 0.8289, 0.9969, 0.014], ["N", 0.6673, 0.1648, 0.0123], ["N", 0.8334, 0.4989, 0.0138], ["N", 0.9977, 0.8298, 0.0148], ["N", 0.9978, 0.3309, 0.0131], ["Ga", 0.1669, 0.6668, 0.0548], ["Ga", 0.3341, 0.9998, 0.0553], ["Ga", 0.167, 0.1669, 0.0552], ["Ga", 0.3338, 0.5005, 0.0548], ["Ga", 0.4993, 0.8333, 0.0544], ["Ga", 0.5012, 0.3343, 0.055], ["Ga", 0.6666, 0.6666, 0.0549], ["Ga", 0.832, 0.9997, 0.0552], ["Ga", 0.6667, 0.1664, 0.0542], ["Ga", 0.8332, 0.4999, 0.0549], ["Ga", 0.9994, 0.8322, 0.0556], ["Ga", 0.9992, 0.3328, 0.0547], ["N", 0.0, 0.5, 0.0688], ["N", 0.1667, 0.8333, 0.0688], ["N", 0.0, 0.0, 0.0688], ["N", 0.1667, 0.3333, 0.0688], ["N", 0.3333, 0.6667, 0.0688], ["N", 0.3333, 0.1667, 0.0688], ["N", 0.5, 0.5, 0.0688], ["N", 0.6667, 0.8333, 0.0688], ["N", 0.5, 0.0, 0.0688], ["N", 0.6667, 0.3333, 0.0688], ["N", 0.8333, 0.6667, 0.0688], ["N", 0.8333, 0.1667, 0.0688], ["Ga", 0.0, 0.5, 0.1103], ["Ga", 0.1667, 0.8333, 0.1103], ["Ga", 0.0, 0.0, 0.1103], ["Ga", 0.1667, 0.3333, 0.1103], ["Ga", 0.3333, 0.6667, 0.1103], ["Ga", 0.3333, 0.1667, 0.1103], ["Ga", 0.5, 0.5, 0.1103], ["Ga", 0.6667, 0.8333, 0.1103], ["Ga", 0.5, 0.0, 0.1103], ["Ga", 0.6667, 0.3333, 0.1103], ["Ga", 0.8333, 0.6667, 0.1103], ["Ga", 0.8333, 0.1667, 0.1103], ["N", 0.1667, 0.6667, 0.1239], ["N", 0.3333, 1.0, 0.1239], ["N", 0.1667, 0.1667, 0.1239], ["N", 0.3333, 0.5, 0.1239], ["N", 0.5, 0.8333, 0.1239], ["N", 0.5, 0.3333, 0.1239], ["N", 0.6667, 0.6667, 0.1239], ["N", 0.8333, 1.0, 0.1239], ["N", 0.6667, 0.1667, 0.1239], ["N", 0.8333, 0.5, 0.1239], ["N", 0.0, 0.8333, 0.1239], ["N", 1.0, 0.3333, 0.1239], ["Ga", 0.1667, 0.6667, 0.1655], ["Ga", 0.3333, 1.0, 0.1655], ["Ga", 0.1667, 0.1667, 0.1655], ["Ga", 0.3333, 0.5, 0.1655], ["Ga", 0.5, 0.8333, 0.1655], ["Ga", 0.5, 0.3333, 0.1655], ["Ga", 0.6667, 0.6667, 0.1655], ["Ga", 0.8333, 1.0, 0.1655], ["Ga", 0.6667, 0.1667, 0.1655], ["Ga", 0.8333, 0.5, 0.1655], ["Ga", 0.0, 0.8333, 0.1655], ["Ga", 1.0, 0.3333, 0.1655], ["N", 0.0, 0.5, 0.1791], ["N", 0.1667, 0.8333, 0.1791], ["N", 0.0, 0.0, 0.1791], ["N", 0.1667, 0.3333, 0.1791], ["N", 0.3333, 0.6667, 0.1791], ["N", 0.3333, 0.1667, 0.1791], ["N", 0.5, 0.5, 0.1791], ["N", 0.6667, 0.8333, 0.1791], ["N", 0.5, 0.0, 0.1791], ["N", 0.6667, 0.3333, 0.1791], ["N", 0.8333, 0.6667, 0.1791], ["N", 0.8333, 0.1667, 0.1791], ["Ga", 0.0, 0.5, 0.2206], ["Ga", 0.1667, 0.8333, 0.2206], ["Ga", 0.0, 0.0, 0.2206], ["Ga", 0.1667, 0.3333, 0.2206], ["Ga", 0.3333, 0.6667, 0.2206], ["Ga", 0.3333, 0.1667, 0.2206], ["Ga", 0.5, 0.5, 0.2206], ["Ga", 0.6667, 0.8333, 0.2206], ["Ga", 0.5, 0.0, 0.2206], ["Ga", 0.6667, 0.3333, 0.2206], ["Ga", 0.8333, 0.6667, 0.2206], ["Ga", 0.8333, 0.1667, 0.2206], ["N", 0.1667, 0.6667, 0.2342], ["N", 0.3333, 1.0, 0.2342], ["N", 0.1667, 0.1667, 0.2342], ["N", 0.3333, 0.5, 0.2342], ["N", 0.5, 0.8333, 0.2342], ["N", 0.5, 0.3333, 0.2342], ["N", 0.6667, 0.6667, 0.2342], ["N", 0.8333, 1.0, 0.2342], ["N", 0.6667, 0.1667, 0.2342], ["N", 0.8333, 0.5, 0.2342], ["N", 0.0, 0.8333, 0.2342], ["N", 1.0, 0.3333, 0.2342], ["H", 0.3333, 1.0, 0.2559], ["H", 0.1667, 0.1667, 0.2559], ["H", 0.3333, 0.5, 0.2559], ["H", 0.5, 0.8333, 0.2559], ["H", 0.6667, 0.6667, 0.2559], ["H", 0.6667, 0.1667, 0.2559], ["H", 0.8333, 0.5, 0.2559], ["H", 0.0, 0.8333, 0.2559], ["H", 1.0, 0.3333, 0.2559], ["O", 0.0867, 0.11, 0.8435], ["Mg", 0.0008, 0.3281, 0.6621], ["O", 0.1389, 0.505, 0.6781], ["O", 0.3424, 0.0195, 0.7418], ["O", 0.8617, 0.3487, 0.9164], ["Dy", 0.3298, 0.4857, 0.9305], ["O", 0.3723, 0.3357, 0.911], ["Dy", 0.6794, 0.1726, 0.931], ["O", 0.1687, 0.8216, 0.6349], ["O", 0.0979, 0.8446, 0.8636], ["Dy", 0.824, 0.0037, 0.6565], ["O", 0.4726, 0.4666, 0.8099], ["O", 0.0071, 0.5035, 0.961], ["O", 0.7234, 0.0003, 0.8164], ["Dy", 0.3279, 0.5066, 0.6674], ["Dy", 0.3893, 0.233, 0.7232], ["Dy", 0.678, 0.6698, 0.8137], ["O", 0.992, 0.9905, 0.9636], ["O", 0.5687, 0.969, 0.7482], ["Dy", 0.5177, 0.278, 0.8093], ["O", 0.2543, 0.4372, 0.7713], ["O", 0.9807, 0.5481, 0.8658], ["Mg", 0.5027, 0.0185, 0.7126], ["Mg", 0.8433, 0.5079, 0.9371], ["Mg", 0.8389, 0.844, 0.7624], ["O", 0.1612, 0.3326, 0.6368], ["Dy", 0.4856, 0.8258, 0.9321], ["Mg", 0.8577, 0.1855, 0.711], ["Dy", 0.3152, 0.0051, 0.9295], ["O", 0.0074, 0.6885, 0.9174], ["Mg", 0.1891, 0.6851, 0.6627], ["O", 0.1608, 0.3236, 0.9608], ["Mg", 0.152, 0.6829, 0.9441], ["O", 0.5316, 0.3691, 0.7563], ["Dy", 0.3404, 0.0102, 0.6581], ["O", 0.1804, 0.1621, 0.7396], ["O", 0.889, 0.8423, 0.8009], ["O", 0.6615, 0.3137, 0.634], ["Mg", 0.8303, 0.9703, 0.9436], ["O", 0.4983, 0.5142, 0.6364], ["O", 0.8932, 0.5615, 0.7451], ["O", 0.0079, 0.1726, 0.7918], ["O", 0.833, 0.9922, 0.7397], ["O", 0.5016, 0.1701, 0.6887], ["Mg", 0.1738, 0.1791, 0.6581], ["O", 0.8285, 0.832, 0.9142], ["Mg", 0.9695, 0.3773, 0.8831], ["Mg", 0.0001, 0.3365, 0.9423], ["Dy", 0.6238, 0.8283, 0.7233], ["O", 0.1631, 0.9942, 0.6849], ["Mg", 0.6808, 0.181, 0.6588], ["O", 0.7179, 0.7235, 0.8573], ["Mg", 0.6643, 0.673, 0.6622], ["O", 0.3542, 0.2479, 0.8526], ["Dy", 0.2283, 0.3013, 0.8141], ["O", 0.1868, 0.8922, 0.7951], ["O", 0.646, 0.9817, 0.8975], ["O", 0.5143, 0.695, 0.6861], ["O", 0.0342, 0.6882, 0.6858], ["O", 0.3163, 0.6563, 0.959], ["O", 0.3458, 0.8547, 0.6884], ["O", 0.2911, 0.1699, 0.7962], ["Dy", 0.1794, 0.2025, 0.8851], ["Dy", 0.9946, 0.6995, 0.7841], ["O", 0.8704, 0.2509, 0.8512], ["O", 0.0103, 0.0092, 0.6351], ["Mg", 0.6744, 0.8123, 0.8882], ["O", 0.1229, 0.3604, 0.9034], ["O", 0.5002, 0.4967, 0.96], ["O", 0.6723, 0.3358, 0.9598], ["O", 0.6997, 0.5207, 0.909], ["Dy", 0.5307, 0.3606, 0.6599], ["Mg", 0.7306, 0.4308, 0.7665], ["Mg", 0.1633, 0.1523, 0.951], ["O", 0.9477, 0.2953, 0.7452], ["Mg", 0.137, 0.7177, 0.8842], ["O", 0.8434, 0.1896, 0.6347], ["O", 0.8413, 0.1502, 0.9584], ["O", 0.0346, 0.5368, 0.7986], ["Mg", 0.9171, 0.0213, 0.8203], ["O", 0.3308, 0.1776, 0.6348], ["O", 0.6297, 0.703, 0.7621], ["Dy", 0.0106, 0.01, 0.7129], ["O", 0.1492, 0.0473, 0.916], ["O", 0.8317, 0.3083, 0.6853], ["O", 0.809, 0.665, 0.6339], ["Mg", 0.5027, 0.3314, 0.9433], ["O", 0.5152, 0.668, 0.911], ["O", 0.8285, 0.6629, 0.9612], ["Dy", 0.5417, 0.3531, 0.8814], ["O", 0.7066, 0.2672, 0.789], ["Dy", 0.3864, 0.9162, 0.7787], ["Mg", 0.1256, 0.5171, 0.7656], ["Mg", 0.0989, 0.2632, 0.7564], ["O", 0.4492, 0.0416, 0.8212], ["O", 0.7735, 0.5433, 0.8037], ["O", 0.3407, 0.1698, 0.9624], ["Mg", 0.9874, 0.8305, 0.9417], ["O", 0.6567, 0.8256, 0.9604], ["O", 0.4957, 0.0022, 0.9584], ["O", 0.518, 0.0045, 0.6365], ["Dy", 0.7888, 0.1292, 0.776], ["O", 0.6449, 0.3005, 0.8478], ["O", 0.6814, 0.5225, 0.6864], ["Mg", 0.4622, 0.5015, 0.7686], ["O", 0.6531, 0.8257, 0.6353], ["O", 0.2228, 0.7214, 0.7559], ["O", 0.9943, 0.164, 0.685], ["Dy", 0.8536, 0.5018, 0.7011], ["O", 0.6656, 0.0104, 0.6888], ["O", 0.0211, 0.8646, 0.7458], ["O", 0.8341, 0.8461, 0.6849], ["O", 0.3351, 0.6806, 0.6372], ["O", 0.5073, 0.1843, 0.91], ["O", 0.3364, 0.3213, 0.6853], ["Dy", 0.6541, 0.0925, 0.8494], ["Mg", 0.1807, 0.0283, 0.768], ["Dy", 0.9845, 0.8131, 0.6574], ["O", 0.1652, 0.8501, 0.9621], ["Dy", 0.2274, 0.0087, 0.835], ["O", 0.2938, 0.8023, 0.9115], ["Mg", 0.5002, 0.8351, 0.6593], ["Dy", 0.8681, 0.424, 0.8284], ["Mg", 0.6689, 0.655, 0.9378], ["Dy", 0.8785, 0.7015, 0.8823], ["Dy", 0.1719, 0.8137, 0.721]]}, "definitions": "The barrier for holes is the channel's valence edge less the insulator's, and that for electrons is the insulator's conduction edge less the channel's. By our own rule, the glass's valence edge passes over one filled level for every 20 anions, which in oxides usually puts it 0.2 to 0.7 eV under the highest, and with nitrogen can put it further. Its conduction edge passes over up to as many empty levels that are spread over fewer than ten atoms.", "run_times": ["r²SCAN and HSE06 on the channel's crystal in our DFT code (4 atoms): 11 s on 16 vCPUs (Intel Xeon).", "melt, quench and vibrations of the glass with PET-MAD, 6 runs (108 atoms): 1,722 to 2,283 s each on 4 vCPUs (AMD EPYC).", "r²SCAN relaxation of the glass in our DFT code, 6 runs (108 atoms): 106 to 347 s each on 16 vCPUs (AMD EPYC, Intel Xeon).", "levels of the glass in our DFT code, once with HSE06 and twice with dielectric-dependent PBE0, 6 runs (108 atoms): 247 to 714 s each on 16 vCPUs (AMD EPYC, Intel Xeon).", "melt and quench of the insulator on the channel with PET-MAD, 10 runs (294 atoms): 1,310 to 3,561 s each on 16 vCPUs (AMD EPYC).", "r²SCAN relaxation of the stack in our DFT code, 10 runs (384 atoms): 302 to 1,383 s each on 16 vCPUs (AMD EPYC, Intel Xeon)."]}